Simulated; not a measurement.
{"formula": "CsRbEu2Bi2", "space_group": "P4mm", "property": "magnetic ordering temperature, exchange couplings and magnons", "method": {"name": "r²SCAN+U (U = 5.4 eV on Eu) linear response, with a classical Monte Carlo", "program": "The DFT code and UppASD 6.0.2", "known_error": "It gave 0.5 to 2.9 times the measured one, and came within a quarter for none."}, "notes": ["These values belong to the calculated collinear order, which may well not be the real one, and another order would have others.", "The spins are turned slightly, with all the electrons free to relax, and the energy is mapped on E = −Σ J e·e over pairs of unit vectors, so a positive J favours parallel spins.", "The model leaves out anisotropy, which can hold a collinear order against a small gain.", "The Curie–Weiss temperature is much rougher than an ordering temperature, and can have the wrong sign where couplings compete.", "A coupling's neighbours are the number of such pairs that an atom of its first site has, on average.", "With the same couplings, quantum spins S would have mean-field and Curie–Weiss temperatures (S + 1)/S times as large as these classical ones.", "The model leaves out the spins' dipolar energy, which matters where they order at a few kelvin.", "With a U the couplings and magnons may still be too strong. Classical spins order too low, which can hide that in the temperature.", "The values leave out spin–orbit coupling.", "The remaining notes are on the crystal's structure and ground state.", "r²SCAN can make the volume of a compound of divalent Eu 5% too small.", "r²SCAN puts europium's filled 4f states too high, so the real gap may be much wider than r²SCAN's.", "The ground state's two gaps alone don't show whether spin–orbit coupling has inverted the bands.", "With spin–orbit coupling a gap in r²SCAN+rVV10 is usually too narrow, unless the bands are inverted, so it needn't be nearer the real one than the gap without.", "r²SCAN+rVV10 can choose the wrong magnetic order, or give one to a crystal that really has none."], "caution": "Some of these results are doubtful; see the notes after them.", "structure": {"cell": {"a": 5.589, "c": 8.842}, "sites": [["Cs", "1a", 0, 0, 0], ["Rb", "1b", 0.5, 0.5, 0.2666], ["Eu", "2c", 0.5, 0, 0.6336], ["Bi", "1a", 0, 0, 0.4316], ["Bi", "1b", 0.5, 0.5, 0.8374]], "relaxed_in": "r²SCAN+rVV10", "starting_structure": "a calculated one from the Open Quantum Materials Database"}, "values": {"curie_temperature_K": null, "mean_field_temperature_K": null, "curie_weiss_temperature_K": -20, "model_keeps_the_order": false, "magnon_bandwidth_meV": null, "mean_spins_with_what_they_induce_μB": {"Eu": 7.0}, "chief_couplings": [{"pair": "Eu–Eu", "distance_Å": 3.95, "neighbours": 4, "J_meV": 0.8}, {"pair": "Eu–Eu", "distance_Å": 5.59, "neighbours": 4, "J_meV": -2.06}, {"pair": "Eu–Eu", "distance_Å": 8.84, "neighbours": 2, "J_meV": 0.02}, {"pair": "Eu–Eu", "distance_Å": 8.84, "neighbours": 8, "J_meV": -0.01}, {"pair": "Eu–Eu", "distance_Å": 11.18, "neighbours": 2, "J_meV": -0.2}, {"pair": "Eu–Eu", "distance_Å": 11.18, "neighbours": 2, "J_meV": -0.13}]}, "ground_state": {"method": "r²SCAN+rVV10", "program": "dft", "energy_above_hull_meV_per_atom": 17, "magnetic_order": "ferromagnetic", "kind_of_order_is_decided_in_this_method": false}, "notes_on_the_results": {"notes": ["Europium's couplings are weak, so they can be sensitive to the PAW data, to the U, and to the orbitals on which that acts, which here are orthogonalised pseudo-atomic ones.", "In this calculation it is an insulator.", "All of one atom's couplings add up to: Eu −5.30 meV. The model fades them out between 7 and 14 Å, and each sum is of the faded ones, though the chief couplings are given whole.", "Cooled in UppASD, the model ends in another collinear order, 6.7 meV per spin below this order. In that state the Eu–Eu pairs at 3.95 Å that are parallel in this order have a mean cosine of 0.00, and the Eu–Eu pairs at 5.59 Å that are parallel in this order have a mean cosine of −1.00.", "In a classical Monte Carlo (UppASD) the cooled state orders at 15 K, against 31 K in mean field. Since that state isn't the collinear order that was calculated, neither of its temperatures is given as a value. Couplings from small turns may not hold so far from the calculated order, so they suggest only that turning some spins would lower it. In one direction its order has next to no stiffness, since its layers or chains are hardly coupled or since couplings cancel, and a lone layer or chain of such spins never quite orders. So the Monte Carlo's figure is only an estimate: the temperature at which the order spreads across the finite sample that was simulated, or across one of its layers. Whether and where the real crystal orders would depend on its anisotropy and on quantum fluctuations, which are left out.", "The response is on a k-mesh of 64 points, with a smearing of 0.05 eV.", "The remaining notes are on the crystal's structure and ground state.", "The magnetic order is undecided, since the lowest states are too close to rank with confidence."]}, "run_times": {"this_property": ["r²SCAN+U single point (6 atoms, 75 k-points, spin-polarised, light settings): 35 s on 4 vCPUs (Intel Xeon).", "r²SCAN+U single point with exchange couplings (6 atoms, 64 k-points, spin-polarised): 9.6 min on 8 vCPUs (Intel Xeon).", "UppASD, classical Heisenberg Monte Carlo temperature scan with the model's ground state (2 spins and 78 couplings per cell, supercells of some thousands of spins): 2.3 min on 2 vCPUs (AMD EPYC).", "Together these used 84 vCPU-minutes."]}}